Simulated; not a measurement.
{"formula": "BiTiNbO6", "space_group": "P-31c", "property": "relaxed structure and formation energy", "method": {"name": "r²SCAN", "program": "dft", "known_error": "On oxides and halides in our tests, it missed measured formation enthalpies by 0.07 eV per atom and volumes by 1% on average. Its competing phases and elements may have used any of our builds. Put on one zero, their energies agreed within 0.13 meV per atom in nine of ten, but about one magnetic run in fifty ended in another state."}, "notes": ["A learned potential took the relaxation's first steps, and DFT finished it. No distortion of lower symmetry was looked for, except any that an order of spins or orbitals brings, so the crystal may be unstable against one.", "The values with spin–orbit coupling rest on a further run, with no atom moved. All the others leave it out. In our tests on four compounds of Pb, formation energies lay 0.12 eV per atom below measured enthalpies on average without the coupling, and 0.03 below with it.", "The hull is built from a list of measured and predicted phases of these elements, in the same method. Most of those were relaxed by a learned potential and then loosely by DFT, which in a few left the potential's cell as it was.", "In our tests the cohesive energies of 22 transition metals missed by 0.4 eV per atom on average, and a compound carries its elements' errors in proportion.", "Without spin–orbit coupling, which lowers free atoms of Tl, Pb, Bi and Po, the cohesive energy is too high.", "With spin–orbit coupling a gap in r²SCAN is usually too narrow, so it needn't be nearer the real one than the gap without."], "structure": {"cell": {"a": 5.216, "c": 9.884}, "sites": [["Bi", "2b", 0, 0, 0], ["Ti", "2c", "1/3", "2/3", 0.25], ["Nb", "2d", "2/3", "1/3", 0.25], ["O", "12i", 0.0036, 0.3707, 0.1412]], "relaxed_in": "r²SCAN", "before_relaxation": {"source": "a calculated one from the Alexandria database", "space_group": "P-31c", "cell": {"a": 5.271, "c": 9.985}, "sites": [["Bi", "2b", 0, 0, 0], ["Ti", "2c", "1/3", "2/3", 0.25], ["Nb", "2d", "2/3", "1/3", 0.25], ["O", "12i", 0.0052, 0.3699, 0.141]]}}, "values": {"formation_energy_eV_per_atom": -2.624, "energy_above_hull_meV_per_atom": 21, "cohesive_energy_eV_per_atom": 6.01, "band_gap_eV": 2.02, "gap_is_direct": false, "least_direct_gap_eV": 2.24, "density_g_per_cm3": 6.36, "volume_Å3_per_atom": 12.94, "magnetic_order": "none", "formation_energy_with_spin_orbit_eV_per_atom": -2.563, "band_gap_with_spin_orbit_eV": 1.72, "least_direct_gap_with_spin_orbit_eV": 1.82, "dimensions_of_bonding": 3, "is_polar": false, "nearest_neighbours_Å": {"Ti–O": 1.96, "Nb–O": 1.99, "Bi–O": 2.38}, "neighbours": {"Bi": "6 O at 2.38 Å [BiO₆ octahedron]", "Ti": "6 O at 1.96 Å [TiO₆ octahedron, angles 81 to 94°]", "Nb": "6 O at 1.99 Å [NbO₆ octahedron, angles 80 to 94°]", "O": "1 Ti at 1.96 Å, 1 Nb at 1.99 Å (Ti–O–Nb 100°) and 1 Bi at 2.38 Å"}, "shortest_distances_of_other_pairs_Å": {"Ti–Nb": 3.01, "Bi–Ti": 3.9, "Bi–Nb": 3.9}, "lowest_mixture_of_other_formulas": [{"formula": "BiNbO4", "space_group": "Pnna", "share_of_atoms": 0.667, "formation_energy_eV_per_atom": -2.304, "structure_is_from": "the Materials Project"}, {"formula": "TiO2", "space_group": "I4_1/amd", "share_of_atoms": 0.333, "formation_energy_eV_per_atom": -3.326, "structure_is_from": "the Materials Project"}], "energy_above_that_mixture_meV_per_atom": 21}, "notes_on_the_results": {"notes": ["Through its 6 O, Bi shares corners with 6 Ti and 6 Nb. Through its 6 O, Ti shares edges with 3 Nb, and corners with 6 Bi. Through its 6 O, Nb shares edges with 3 Ti, and corners with 6 Bi.", "The formation energy is relative to rhombohedral Bi, ω-Ti (lower in r²SCAN than its usual form), bcc Nb and O₂ molecules.", "Another structure of this formula, one from the Materials Project in space group P1, lies 11 meV per atom below the crystal. That structure has a formation energy of −2.635 eV per atom and 13.4 Å³ per atom, and is listed with 18 atoms in its primitive cell. On its own mesh of k-points, that structure's gap is 2.9 eV in r²SCAN.", "The TiO₂ in the mixture lies 14 meV per atom below its usual form, which is in space group P4_2/mnm (COD 9001681).", "No moments survive from a start with parallel spins.", "The band gap is indirect, from Γ to M. The least direct gap lies at Γ.", "Without spin–orbit coupling, a wide gap in r²SCAN of an oxide of Bi is typically within about 10% of the measured edge of absorption."]}, "run_times": {"relaxation_and_ground_state": ["The learned potential PET-MAD, first guess at the structure, which DFT may not use (18 atoms): 15 s on 4 vCPUs (Intel Xeon).", "r²SCAN single point, 3 runs (18 atoms): from 7 s (32 k-points) to 14 s (196 k-points) on 4 vCPUs (AMD EPYC), summing to 30 s.", "r²SCAN relaxation (18 atoms, 48 k-points, 6 steps): 13 s on 4 vCPUs (AMD EPYC).", "r²SCAN single point with band energies (18 atoms, 48 k-points, bands at 52 k-points): 6 s on 16 vCPUs (AMD EPYC).", "r²SCAN single point with band energies (18 atoms, 48 k-points, bands at 9 k-points): 8 s on 4 vCPUs (AMD EPYC).", "r²SCAN+SOC single point with band energies, 2 runs (18 atoms, 32 k-points): 10 s (with a search for the band edges over many further k-points) and 11 s (bands at 10 k-points) on 16 vCPUs (AMD EPYC).", "Together these used 12 vCPU-minutes."]}}